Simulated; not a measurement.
{"formula": "La2RuAl", "space_group": "Cm", "property": "Bader charges", "method": {"name": "r²SCAN, with Bader's analysis of the density", "program": "our DFT code", "known_error": "In our tests on over 100 crystals, our DFT code's and VASP's mean charges of an element differed by 0.01 e in the median, and by about 0.3 e at most, in perchlorates, where our DFT code's match a calculation with all the electrons."}, "notes": ["A Bader charge is not an oxidation state: in a salt it's usually smaller, and in an alloy it also counts how the atoms share the space.", "Our own script averages the atoms' charges, and gives any maximum of the density on a bond between two like atoms of a non-metal or metalloid to those atoms.", "Electrons between the atoms, as in an electride, count as an atom's unless the density has a maximum there."], "caution": "The crystal's structure or ground state is in some doubt; see the notes after the results.", "structure": {"cell": {"a": 8.466, "b": 3.881, "c": 7.583, "beta": 108.33}, "sites": [["La", "2a", 0, 0, 0], ["La", "2a", 0.1518, 0, 0.5366], ["Ru", "2a", 0.4748, 0, 0.2646], ["Al", "2a", 0.7777, 0, 0.2694]], "relaxed_in": "r²SCAN", "starting_structure": "a calculated one from the Alexandria database"}, "values": {"mean_charges_e": {"La": 0.88, "Ru": -2.56, "Al": 0.81}, "mean_basin_volumes_Å3": {"La": 34.6, "Ru": 32.6, "Al": 16.4}}, "ground_state": {"method": "r²SCAN", "program": "our DFT code", "energy_above_hull_meV_per_atom": 100, "magnetic_order": "ferromagnetic", "kind_of_order_is_decided_in_this_method": false}, "notes_on_the_results": {"notes": ["The remaining notes are on the crystal's structure and ground state.", "Another structure of this formula, one built by analogy with a form of Ce₂RuAl, in space group P6_3cm, lies 69 meV per atom below the crystal.", "The magnetic order is undecided, since the lowest states are too close to rank with confidence. DFT often gives a metal weak moments that the real one lacks, so this one's may not be real."]}, "run_times": {"this_property": ["Our DFT code, r²SCAN single point with Bader charges (4 atoms, 1,944 k-points, spin-polarised): 2.8 min on 16 vCPUs (Intel Xeon)."]}}